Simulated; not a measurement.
{"formula": "Ca6Sb2ON", "space_group": "Fm-3m", "property": "Mössbauer parameters", "of": {"nucleus": "121Sb"}, "method": {"name": "r²SCAN", "program": "dft", "known_error": "In our tests its isomer shifts missed 16 measured ones by 0.5 mm/s on average, and its quadrupole couplings missed 83 measured ones of various elements, three of them Sb's, by 10% in the median."}, "notes": ["The parameters are for atoms at rest. Velocities are for the γ ray of 37.13 keV.", "The isomer shift is against InSb, from the density at the nucleus by a straight line that is fitted to the measured shifts of 16 sites. In our tests that line put InSb itself at +0.47 mm/s, and not at zero. How well it ranks similar crystals hasn't been tested.", "The values leave out spin–orbit coupling."], "values": {"sites": {"Sb": {"isomer_shift_mm_per_s": 1.93, "quadrupole_coupling_mm_per_s": 0}}}, "structure": {"cell": {"a": 9.626}, "sites": [["Ca", "24e", 0.2522, 0, 0], ["Sb", "8c", 0.25, 0.25, 0.25], ["O", "4a", 0, 0, 0], ["N", "4b", 0.5, 0.5, 0.5]], "relaxed_in": "r²SCAN", "starting_structure": "a calculated one from the Alexandria database"}, "ground_state": {"method": "r²SCAN", "program": "dft", "energy_above_hull_meV_per_atom": 41, "magnetic_order": "none"}, "notes_on_the_results": {"notes": ["By Löwdin's projections, Sb's valence shell holds 1.53 s and 4.16 p electrons. These counts move charge from anions to cations, so they compare only between sites with like neighbours, and to about 0.03 electron. In a few test crystals an s electron was worth about −19 mm/s of shift, and a p electron +1."]}, "run_times": {"this_property": ["r²SCAN single point with electric field gradients (10 atoms, 12×12×12 k-mesh): 6 s on 16 vCPUs (AMD EPYC).", "r²SCAN single point with electric field gradients (10 atoms, 1,024 k-points): 13 s on 4 vCPUs (AMD EPYC).", "r²SCAN single point (10 atoms, 432 k-points): 10 s on 4 vCPUs (AMD EPYC).", "Together these used 3.1 vCPU-minutes."]}}